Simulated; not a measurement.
{"formula": "Na2CdSnS4", "space_group": "I-4", "property": "relaxed structure and ground state", "method": {"name": "PBE+D3", "program": "dft", "in_general": "The crystal is relaxed with density functional theory in a plane-wave PAW code, using PBE+D3, with spin. That is PBE, a GGA functional, with the D3(BJ) correction for dispersion forces. DFT starts from a learned potential's guess (PET-MAD or PET-OMat) where that lies near the starting structure, and from the starting structure too where the guess goes far. A few collinear magnetic orders are tried wherever a moment survives, and the relaxation keeps the starting symmetry unless such an order lowers it. All this is at 0 K, for perfectly ordered crystals, without zero-point energy, spin–orbit coupling or a Hubbard U."}, "values": {"volume_Å3_per_atom": 25.77, "density_g_per_cm3": 3.26, "formation_energy_eV_per_atom": -0.814, "band_gap_eV": 1.91, "least_direct_gap_eV": 1.91, "magnetic_order": "none"}, "structure": {"cell": {"a": 6.532, "c": 9.663}, "sites": [["Na", "2a", 0, 0, 0], ["Na", "2c", 0, 0.5, 0.25], ["Cd", "2b", 0, 0, 0.5], ["Sn", "2d", 0, 0.5, 0.75], ["S", "8g", 0.2147, 0.2645, 0.6242]], "relaxed_in": "PBE+D3", "starting_structure": "a calculated one from the Materials Project", "before_relaxation": {"space_group": "C2", "cell": {"a": 9.004, "b": 10.498, "c": 6.467, "beta": 133.8}, "sites": [["Na", "2a", 0, 0, 0], ["Na", "2b", 0, 0.2537, 0.5], ["Cd", "2a", 0, 0.4873, 0], ["Sn", "2b", 0, 0.7374, 0.5], ["S", "4c", 0.2115, 0.6117, 0.4719], ["S", "4c", 0.2296, 0.8597, 0.9403]]}}, "notes_on_the_results": {"notes": ["Relaxed Na₂CdSnS₄: space group I-4, 8 atoms in the primitive cell, 25.77 Å³ per atom, 3.26 g/cm³", "The crystal began in space group C2 with 8 atoms in the primitive cell, and ended within 0.03 Å of this higher symmetry.", "Neighbours: Na1 has 4 S at 2.70 Å [NaS₄ tetrahedron, angles 101 to 127°]. Na2 has 4 S at 2.82 Å [NaS₄, with angles of 101 and 129°]. Cd has 4 S at 2.53 Å [CdS₄ tetrahedron, angles 103 to 123°]. Sn has 4 S at 2.41 Å [SnS₄ tetrahedron, angles 105 to 119°]. S has 1 Sn at 2.41 Å, 1 Cd at 2.53 Å and 2 Na at 2.70 and 2.82 Å.", "Formation energy: −0.814 eV per atom, from bcc Na (space group Im-3m), hcp Cd (space group P6_3/mmc), white Sn (space group I4_1/amd; PBE+D3 puts this form 49 meV per atom lower than grey Sn) and orthorhombic S₈ (space group Fddd).", "Magnetism: no moments survive from a start with parallel spins.", "Band gap (PBE+D3): 1.91 eV, direct, at Γ."]}, "run_times": {"this_calculation": ["PBE+D3 single point (8 atoms, 48 k-points, spin-polarised): 6 s on 4 vCPUs (AMD EPYC).", "PBE+D3 relaxation, 2 runs (8 atoms, 48 k-points): 6 s (2 steps) and 15 s (8 steps) on 4 vCPUs (AMD EPYC).", "PBE+D3 relaxation (8 atoms, 192 k-points, 5 steps): 22 s on 16 vCPUs (Intel Xeon).", "PBE+D3 single point with band energies, 2 runs (8 atoms, 48 k-points): 5 s (bands at 5 k-points) and 11 s (bands at 109 k-points) on 4 vCPUs (AMD EPYC).", "s-dftd3, D3 dispersion energies at several volumes (8 atoms): 1 s on 4 vCPUs (AMD EPYC).", "Together these used 8.8 vCPU-minutes."]}}